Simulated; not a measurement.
{"formula": "Sc2TiIr3", "space_group": "P4/mmm", "property": "optical response and colour of a metal", "method": {"name": "r²SCAN", "program": "dft", "known_error": "In our tests on 21 metals, its reflectance near 633 nm missed the measured one by 4 percentage points in the median, but by 19 to 28 in copper, TiN and AuAl₂, and in an earlier test by 38 in VN."}, "notes": ["The spectrum is that of independent particles, without local fields or spin–orbit coupling. The free electrons' damping isn't calculated, but taken as 0.1 eV. The transitions between bands are smeared by 0.1 eV, and their lifetimes, which would smooth peaks and dips, are left out.", "A reflectance is a flat surface's at normal incidence, and the colour is that of its mirror reflection in daylight. They and ε are means over polarisations. The film is free-standing and has that mean ε, and the sunlight is AM1.5G. The sphere is far smaller than the wavelength, and a value for a range is a mean over photon energy. The dip is the lowest clear local minimum from 390 to 750 nm, and its place is only rough.", "The lowest plasmon is taken as the first energy at which ε₁ rises through zero with an ε₂ under 2, or under 5 if that zero is sharp. The strongest peak of energy loss can lie far higher. Over 8 eV ε₁ often grazes zero, so the plasmon can be many eV wide, and another zero could have counted. Its energy hasn't been tested against measurement."], "values": {"unscreened_plasma_energy_of_free_electrons_eV": 4.51, "least_unscreened_plasma_energy_over_polarisations_eV": 3.01, "polarisation_of_plasmon_and_onset": "along c", "lowest_plasmon_eV": 13.27, "interband_onset_eV": null, "reflectance_percent": {"450 nm": 46, "550 nm": 48, "633 nm": 58, "650 nm": 59}, "permittivity_at_633_nm": {"ε1": -1.7, "ε2": 21}, "dip_in_reflectance": {"wavelength_nm": 480, "reflectance_percent": 45}, "interband_ε2": {"0.5 eV": 34, "0.75 eV": 28, "1 eV": 26, "1.25 eV": 27, "1.5 eV": 31, "2 eV": 19, "3 eV": 17, "5 eV": 14}, "plasmonic_quality_−ε1/ε2_at_633_nm": 0.08, "colour_CIELAB": {"L*": 76, "a*": 6, "b*": 4, "C*": 7}, "sunlight_absorbed_by_an_opaque_piece_percent": 43, "daylight_through_a_10_nm_film_percent": 25, "width_of_hyperbolic_range_eV": 0.0, "absorption_of_a_small_sphere_in_water_um2_per_um3": {"400 to 700 nm": 13, "700 to 1350 nm": 3.7}, "mean_interband_ε2_from_800_to_2500_nm": 28}, "structure": {"cell": {"a": 3.071, "c": 10.235}, "sites": [["Sc", "2g", 0, 0, 0.3328], ["Ti", "1a", 0, 0, 0], ["Ir", "1d", 0.5, 0.5, 0.5], ["Ir", "2h", 0.5, 0.5, 0.1502]], "relaxed_in": "r²SCAN", "starting_structure": "a guess, made by putting other elements into another crystal's structure, and relaxing or resizing it with learned potentials"}, "ground_state": {"method": "r²SCAN", "program": "dft", "energy_above_hull_meV_per_atom": 17, "magnetic_order": "none"}, "notes_on_the_results": {"notes": ["The free electrons' plasma energy is 4.51 eV (3.0 across c and 6.6 along c). The plasmon is given for light polarised along c, where the crystal conducts best. That polarisation's ε₁ first rises through zero at 2.29 eV, but with an ε₂ of 7.7 that is too damped to count as a plasmon. The lowest zero that is sharp, or has little loss, is the plasmon at 13.27 eV.", "Up to 8 eV, the mean ε₂ of the transitions between bands has a local peak of 34 at 1.6 eV. For light polarised along c, the ε₂ of the transitions between bands is already over 1 at 0.3 eV, the lowest energy that is looked at, so no onset is given. A clear window, in which it stays under 1 just above the plasmon, is looked for only where the plasmon lies under 5 eV.", "At 633 nm, by axis, ε is 0.71 + 25i across c and −6.6 + 12i along c. Depending on the polarisation, it reflects 57% across c and 59% along c, a contrast of 2 points.", "Between 0.5 and 5 eV, a small sphere of it in water absorbs with its most prominent peak at 2.20 eV, where its cross-section for each volume is 16 μm² per μm³ and ε is −1.9 + 8.0i for the polarisation that absorbs most. By 5 eV that cross-section has risen further, to 38. The sphere's plasmon needs ε₁ near −3.5 and a small ε₂.", "From 0.59 eV to 1.77 eV, ε₁ is negative for one polarisation and positive for another, and that is the widest of several such stretches. But to count as hyperbolic it has to be larger in size than ε₂ in both, and no such range is 0.05 eV wide. Within that stretch it comes nearest at 1.47 eV, where ε is 24 + 35i across c and −16 + 24i along c."]}, "run_times": {"this_property": ["r²SCAN single point with independent-particle optics (6 atoms, 588 k-points, 147-point k-mesh for the optics, 104 bands, k·p interpolation between the k-points): 62 s on 4 vCPUs (AMD EPYC)."]}}